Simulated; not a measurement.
{"material": "amorphous SiO₂/largely crystalline HfO₂ with an oxide layer of 75% Al and 25% Sr", "family": "dipole layers between amorphous silica and largely crystalline hafnia", "design": {"dopant": "Al", "codopant": "Sr", "share": 25}, "added_cations_1e14_per_cm2": {"Al": 5.44, "Sr": 1.81}, "method": "Learned potentials made this structure. NEP89 quenched the two films, and PET-MAD relaxed them, and then, with every mass set to 25 u, melted the middle of the stack at 5000 K, held it at 3200 K for 4.5 ps, cooled it to 1400 K in 9 ps and then to 100 K, and relaxed it. r²SCAN at 500 eV (PAW, Γ point, dipole correction) then relaxed it for up to 12 steps, towards 0.12 eV/Å. Atoms tagged 0 stayed where the potentials put them, and those tagged 2 moved as one body. The undoped stacks' and crystalline oxides' values were calculated beforehand in the DFT code, with the same PAW files. A threshold shift is the vacuum step of a blank, which is the same stack with a layer of HfO₂, less this stack's.", "check_against_measurements": "This method missed its check: for six elements, differences between mean shifts were 0.32 V off, where 0.25 was allowed and predicting no change gives 0.44. That supports a large change's direction, and not its size. The other quantities are unchecked. Measured with Al alone, in other stacks: +40 mV for each 10¹⁴/cm² (Suarez-Segovia et al., IEEE Electron Device Letters), and +0.12 V for 0.56 nm of its oxide (Zheng et al., IEEE Transactions on Electron Devices, 2022). Measured with Sr alone, in other stacks: the most negative of five caps of unknown dose (Kirsch et al., Applied Physics Letters, 2008), whose shifts were 0.25 to 0.6 V in size (Sivasubramani et al., VLSI Symposium 2007).", "limits": "There is no silicon channel, gate metal or fixed charge, and the layer was put at the interface by hand. The potentials have no explicit long-range electrostatics. PET-MAD's energies favour large dipoles more than r²SCAN's do, so it probably exaggerates differences between layers. The slab's free faces can set its gap. The melt's height is fixed by an assumed volume for each oxide, which the added thickness mostly repeats.", "note": "This is one small glass. Its step scatters from glass to glass by 0.6 to 1.2 V, depending on the layer, so only the mean of many is a prediction. A state's shares are as the DFT code divides it among the atoms, and another division would give other shares.", "zero_of_the_shifts": "The blank only adds HfO₂ to HfO₂, which should shift nothing, yet its vacuum step lies 0.26 ± 0.05 V from that of the stack with no layer, for an unknown cause. So the zero of these shifts is unsure by about that much, and those from the blank were mostly more negative than the measured ones. This layer's mean shift is negative from the blank and positive from the stack with no layer, so the calculation doesn't show which way it moves a threshold.", "threshold_shift_of_all_cells_V": {"mean": -0.218, "standard_error": 0.081, "cells": 128, "mean_from_the_stack_with_no_layer": 0.046}, "r2SCAN": {"vacuum_step_hafnia_less_silica_eV": -1.437, "slab_gap_eV": 4.324, "highest_filled_state_shares": {"O": 0.95, "Si": 0.0, "Hf": 0.03, "Sr": 0.0, "Al": 0.01}, "lowest_empty_state_shares": {"O": 0.39, "Si": 0.0, "Hf": 0.61, "Sr": 0.0, "Al": 0.0}, "threshold_shift_V": -0.122, "largest_force_left_eV_per_angstrom": 0.111, "dopants": {"Al": {"effective_coordination_number": 3.94, "oxygen_bond_angstrom": 1.772, "share_of_its_oxygens_on_Si": 0.39, "share_of_its_oxygens_on_Hf": 0.39}, "Sr": {"effective_coordination_number": 5.66, "oxygen_bond_angstrom": 2.582, "share_of_its_oxygens_on_Si": 0.42, "share_of_its_oxygens_on_Hf": 0.33}}, "Si_O_Si_bridges": 43, "oxygens_on_one_Si": 10, "O_O_bonds": 0}, "structure_from_the_learned_potentials": {"cell_angstrom": [10.5, 10.5, 29.0], "elements": "O O Si O O O O Si Si O O Si O O O Si O O Si Si Si O O Si O O O Si O O Si Si O O O O O Si Si O O O Si Si O O Si O O Si O O O O O O O O O Si O Si Si O O O O Si Si O O Si O Hf O Hf O Hf Hf O O Hf Hf O O O O Hf O O O O O O O Hf O Hf O Hf O Hf O O Hf O O Hf O O O Hf O Hf O O O O O Hf O O O Hf O O O O Hf Hf O Hf Hf Hf O O O Hf O O O O O Hf O O O Sr Al O O Al Al O Al O O Sr Al O O Al O", "tags": "0111010001010011100100100000110011000100101011101110101000011010111101111122111211212222112221121111121221112222222211111211121212211212222112221111111111111111111", "positions_angstrom": [[2.293, 9.936, 7.395], [7.967, 0.79, 10.194], [4.702, 9.17, 11.241], [2.521, 5.25, 11.044], [10.026, 10.475, 7.6], [9.664, 7.584, 12.066], [7.614, 9.796, 6.291], [3.198, 8.731, 6.801], [0.568, 2.601, 8.868], [5.682, 10.446, 10.915], [9.346, 1.275, 5.503], [1.772, 9.598, 11.015], [1.461, 1.271, 8.876], [9.196, 4.045, 5.635], [5.857, 3.896, 12.871], [6.219, 6.681, 9.923], [7.36, 8.028, 13.062], [6.15, 9.936, 8.447], [1.002, 10.329, 8.295], [6.896, 4.488, 11.763], [3.392, 6.002, 7.677], [3.493, 7.612, 7.954], [7.954, 5.525, 12.412], [0.441, 7.893, 6.0], [5.853, 1.203, 6.485], [0.282, 7.858, 7.642], [1.754, 5.787, 7.743], [6.083, 5.442, 6.942], [7.65, 7.238, 10.459], [0.853, 9.478, 9.688], [0.398, 6.431, 8.452], [9.341, 2.633, 6.424], [5.968, 5.264, 10.705], [3.958, 3.209, 11.038], [2.081, 8.043, 5.728], [0.166, 2.857, 7.326], [4.703, 9.292, 6.319], [3.084, 4.158, 9.986], [6.062, 10.117, 6.83], [10.09, 9.16, 5.419], [1.227, 3.179, 12.544], [6.029, 2.026, 8.946], [1.917, 4.623, 12.466], [9.2, 10.286, 6.195], [9.446, 1.594, 12.372], [1.685, 3.616, 9.399], [8.052, 5.198, 16.195], [9.614, 5.577, 7.857], [9.184, 6.276, 15.885], [4.297, 3.383, 12.672], [9.832, 2.598, 9.888], [6.267, 6.156, 8.385], [3.304, 4.518, 13.328], [4.55, 5.86, 6.476], [1.384, 0.186, 12.121], [10.116, 6.56, 5.489], [7.469, 5.895, 6.169], [5.995, 3.833, 6.946], [8.076, 2.392, 7.404], [6.447, 0.56, 9.634], [3.307, 9.65, 10.561], [9.087, 5.544, 6.28], [8.779, 1.992, 10.944], [3.85, 4.76, 8.647], [1.627, 8.148, 11.818], [0.871, 5.835, 12.753], [5.148, 7.796, 10.43], [0.555, 6.948, 11.599], [6.465, 2.39, 7.428], [7.686, 3.161, 11.295], [0.39, 6.51, 10.04], [8.126, 7.125, 12.026], [6.36, 4.747, 19.796], [8.327, 0.547, 19.441], [4.63, 0.557, 21.571], [8.122, 1.819, 23.15], [1.889, 10.339, 17.458], [1.074, 5.894, 19.428], [2.994, 3.382, 18.2], [6.368, 2.97, 23.579], [7.72, 7.26, 17.785], [6.399, 8.691, 18.368], [9.868, 4.405, 22.048], [7.824, 2.206, 18.327], [4.63, 5.807, 21.566], [9.875, 0.528, 23.524], [1.119, 0.562, 21.567], [4.624, 7.066, 23.147], [6.439, 5.526, 15.998], [9.109, 9.006, 15.31], [9.878, 8.22, 23.577], [8.126, 8.535, 21.764], [4.627, 8.534, 21.759], [6.376, 10.214, 19.875], [2.633, 1.885, 19.466], [4.623, 1.819, 23.15], [8.136, 4.758, 17.867], [4.701, 5.957, 19.411], [8.156, 9.717, 17.952], [6.274, 3.375, 17.508], [6.11, 8.344, 15.447], [1.12, 1.82, 23.149], [4.542, 4.632, 17.791], [1.119, 3.286, 21.758], [1.122, 7.07, 23.144], [2.751, 9.867, 19.943], [1.114, 4.357, 18.085], [9.693, 3.246, 18.345], [6.379, 0.529, 23.522], [4.622, 3.281, 21.755], [2.872, 5.777, 23.51], [9.875, 9.657, 22.051], [8.118, 5.812, 21.567], [2.871, 4.4, 22.045], [8.12, 3.285, 21.76], [1.114, 5.81, 21.564], [9.932, 1.902, 19.79], [2.988, 4.68, 19.916], [6.365, 7.357, 19.907], [9.526, 7.99, 16.936], [2.673, 7.068, 18.956], [2.872, 8.217, 23.576], [2.869, 2.319, 16.384], [4.37, 0.57, 19.464], [9.762, 4.631, 19.925], [6.373, 5.777, 23.523], [9.98, 6.999, 18.963], [6.372, 8.219, 23.581], [2.92, 8.428, 17.443], [6.378, 9.652, 22.053], [8.13, 0.562, 21.569], [1.07, 0.553, 19.322], [8.068, 6.114, 19.446], [6.371, 4.404, 22.05], [1.031, 8.033, 16.742], [9.87, 2.971, 23.577], [2.872, 0.528, 23.518], [8.124, 7.067, 23.151], [2.871, 2.969, 23.575], [4.986, 7.225, 17.787], [9.971, 9.869, 19.899], [1.125, 8.537, 21.753], [9.869, 5.778, 23.52], [2.876, 9.653, 22.05], [0.36, 1.805, 17.518], [8.261, 3.657, 15.763], [0.939, 0.994, 14.652], [7.399, 2.156, 14.097], [7.585, 8.96, 14.512], [4.216, 2.066, 13.563], [4.963, 2.261, 18.581], [4.168, 1.684, 15.284], [5.255, 6.913, 16.049], [4.496, 8.989, 12.838], [0.665, 1.56, 12.977], [3.856, 10.441, 15.213], [4.618, 9.73, 17.996], [1.784, 9.016, 14.287], [5.13, 9.569, 14.391], [3.595, 7.574, 15.73], [5.658, 2.399, 15.94], [1.464, 1.186, 16.3], [6.667, 10.436, 14.216]]}, "structure_after_r2SCAN": {"cell_angstrom": [10.5, 10.5, 29.0], "elements": "O O Si O O O O Si Si O O Si O O O Si O O Si Si Si O O Si O O O Si O O Si Si O O O O O Si Si O O O Si Si O O Si O O Si O O O O O O O O O Si O Si Si O O O O Si Si O O Si O Hf O Hf O Hf Hf O O Hf Hf O O O O Hf O O O O O O O Hf O Hf O Hf O Hf O O Hf O O Hf O O O Hf O Hf O O O O O Hf O O O Hf O O O O Hf Hf O Hf Hf Hf O O O Hf O O O O O Hf O O O Sr Al O O Al Al O Al O O Sr Al O O Al O", "tags": "0111010001010011100100100000110011000100101011101110101000011010111101111122111211212222112221121111121221112222222211111211121212211212222112221111111111111111111", "positions_angstrom": [[2.293, 9.936, 7.395], [7.943, 0.766, 10.156], [4.645, 9.172, 11.132], [2.534, 5.297, 10.996], [10.026, 10.475, 7.6], [9.63, 7.562, 12.111], [7.614, 9.796, 6.291], [3.198, 8.731, 6.801], [0.568, 2.601, 8.868], [5.62, 10.466, 10.883], [9.346, 1.275, 5.503], [1.758, 9.591, 10.927], [1.461, 1.271, 8.876], [9.196, 4.045, 5.635], [5.834, 3.797, 12.818], [6.221, 6.682, 9.909], [7.218, 8.013, 12.923], [6.15, 9.936, 8.447], [1.002, 10.329, 8.295], [6.85, 4.473, 11.735], [3.392, 6.002, 7.677], [3.493, 7.612, 7.954], [7.91, 5.496, 12.413], [0.441, 7.893, 6.0], [5.853, 1.203, 6.485], [0.282, 7.858, 7.642], [1.754, 5.787, 7.743], [6.083, 5.442, 6.942], [7.683, 7.176, 10.417], [0.795, 9.452, 9.644], [0.398, 6.431, 8.452], [9.341, 2.633, 6.424], [5.91, 5.301, 10.729], [3.943, 3.212, 10.953], [2.081, 8.043, 5.728], [0.166, 2.857, 7.326], [4.703, 9.292, 6.319], [3.061, 4.173, 9.953], [6.062, 10.117, 6.83], [10.09, 9.16, 5.419], [1.207, 3.227, 12.391], [6.029, 2.026, 8.946], [1.923, 4.658, 12.404], [9.2, 10.286, 6.195], [9.386, 1.622, 12.27], [1.656, 3.641, 9.39], [7.786, 5.363, 15.85], [9.614, 5.577, 7.857], [8.847, 6.516, 15.542], [4.26, 3.351, 12.576], [9.798, 2.609, 9.831], [6.267, 6.156, 8.385], [3.309, 4.514, 13.26], [4.55, 5.86, 6.476], [1.352, 0.221, 11.976], [10.116, 6.56, 5.489], [7.469, 5.895, 6.169], [5.995, 3.833, 6.946], [8.076, 2.392, 7.404], [6.418, 0.559, 9.62], [3.267, 9.622, 10.397], [9.087, 5.544, 6.28], [8.719, 2.012, 10.854], [3.85, 4.76, 8.647], [1.578, 8.165, 11.748], [0.884, 5.86, 12.736], [5.167, 7.826, 10.346], [0.518, 6.952, 11.582], [6.465, 2.39, 7.428], [7.636, 3.188, 11.167], [0.333, 6.484, 10.042], [8.094, 7.087, 12.0], [6.008, 4.941, 19.396], [7.973, 0.768, 19.059], [4.273, 0.781, 21.186], [7.765, 2.043, 22.764], [1.546, 10.472, 17.149], [0.737, 6.104, 19.043], [2.64, 3.591, 17.836], [6.011, 3.194, 23.193], [7.402, 7.46, 17.437], [6.066, 8.897, 17.968], [9.511, 4.628, 21.662], [7.49, 2.426, 17.968], [4.273, 6.031, 21.18], [9.518, 0.752, 23.139], [0.762, 0.786, 21.181], [4.267, 7.29, 22.762], [6.148, 5.613, 15.668], [8.878, 9.245, 15.025], [9.521, 8.444, 23.191], [7.769, 8.759, 21.378], [4.27, 8.758, 21.373], [6.034, 10.422, 19.488], [2.285, 2.084, 19.088], [4.266, 2.043, 22.764], [7.814, 4.971, 17.524], [4.339, 6.167, 19.048], [7.816, 9.938, 17.566], [5.93, 3.607, 17.229], [5.87, 8.448, 15.284], [0.763, 2.043, 22.763], [4.169, 4.856, 17.4], [0.762, 3.51, 21.372], [0.764, 7.294, 22.758], [2.411, 10.081, 19.584], [0.78, 4.584, 17.686], [9.373, 3.453, 17.94], [6.022, 0.752, 23.136], [4.265, 3.505, 21.37], [2.515, 6.001, 23.124], [9.518, 9.88, 21.665], [7.761, 6.036, 21.181], [2.514, 4.624, 21.659], [7.763, 3.509, 21.374], [0.757, 6.034, 21.178], [9.588, 2.114, 19.393], [2.627, 4.879, 19.543], [6.018, 7.567, 19.529], [9.223, 8.185, 16.644], [2.375, 7.27, 18.639], [2.515, 8.441, 23.19], [2.632, 2.437, 16.085], [4.019, 0.783, 19.101], [9.438, 4.84, 19.538], [6.016, 6.001, 23.138], [9.64, 7.225, 18.638], [6.015, 8.442, 23.195], [2.642, 8.592, 17.096], [6.021, 9.876, 21.667], [7.773, 0.785, 21.183], [0.72, 0.755, 18.965], [7.725, 6.329, 19.083], [6.014, 4.628, 21.664], [0.737, 8.134, 16.458], [9.513, 3.195, 23.191], [2.515, 0.752, 23.132], [7.767, 7.291, 22.766], [2.514, 3.192, 23.19], [4.648, 7.407, 17.44], [9.611, 10.079, 19.515], [0.768, 8.76, 21.368], [9.512, 6.002, 23.134], [2.518, 9.876, 21.665], [0.077, 2.01, 17.155], [8.176, 3.843, 15.475], [0.708, 1.048, 14.416], [7.427, 2.079, 14.055], [7.323, 9.053, 14.292], [4.029, 1.998, 13.359], [4.612, 2.51, 18.284], [3.969, 1.729, 15.085], [4.939, 6.993, 15.734], [4.341, 8.956, 12.692], [0.61, 1.618, 12.768], [3.584, 10.501, 15.057], [4.277, 9.926, 17.653], [1.348, 9.087, 14.118], [4.84, 9.624, 14.228], [3.308, 7.702, 15.378], [5.446, 2.501, 15.7], [1.22, 1.324, 16.022], [6.374, 10.493, 13.992]]}, "run_times": ["melt and quench of 2 cells with the learned potential PET-MAD, 64 runs (163 atoms): 3,071 to 5,896 s each on 4 vCPUs (AMD EPYC, Intel Xeon).", "r²SCAN relaxation, 128 runs (163 atoms): 116 to 960 s each on 16 vCPUs (AMD EPYC, Intel Xeon).", "HSE06 single point, 4 runs (163 atoms): 497 to 855 s each on 16 vCPUs (AMD EPYC, Intel Xeon)."]}